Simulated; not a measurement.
{"formula": "Ca3PdPt2", "space_group": "Cmmm", "property": "relaxed structure and formation energy", "method": {"name": "r²SCAN", "program": "our DFT code", "known_error": "On alloys and other crystals with few anions or none in our tests, it missed measured formation enthalpies by 0.05 eV per atom and volumes by 1.5% on average. Its competing phases and elements may have used any of our builds. Put on one zero, their energies agreed within 0.13 meV per atom in nine of ten, but about one magnetic run in fifty ended in another state."}, "notes": ["A learned potential took the relaxation's first steps, and DFT finished it. No distortion of lower symmetry was looked for, except any that an order of spins or orbitals brings, so the crystal may be unstable against one.", "The values with spin–orbit coupling rest on a further run, with no atom moved. All the others leave it out. In our tests on six compounds, our DFT code and VASP differed by 0.01 eV per atom on average in the coupling's effect on the formation energy.", "The hull is built from a list of measured and predicted phases of these elements, in the same method. Most of those were relaxed by a learned potential and then loosely by DFT, which in a few left the potential's cell as it was.", "In our tests the cohesive energies of 22 transition metals missed by 0.4 eV per atom on average, and a compound carries its elements' errors in proportion.", "The states at the Fermi level are averaged over about 0.1 eV.", "A label such as Ca1 counts that element's sites, in the structure's order.", "The formation energy is relative to fcc Ca, fcc Pd (ferromagnetic in r²SCAN, unlike the real metal; the moments lower that metal by about 10 meV per Pd atom) and fcc Pt.", "Our list of phases has no other structure of this formula, so none was compared."], "structure": {"cell": {"a": 4.912, "b": 14.771, "c": 3.476}, "sites": [["Ca", "2a", 0, 0, 0], ["Ca", "4i", 0, 0.3299, 0], ["Pd", "2c", 0.5, 0, 0.5], ["Pt", "4j", 0, 0.1635, 0.5]], "relaxed_in": "r²SCAN", "before_relaxation": {"source": "a calculated one from the Alexandria database", "space_group": "Cmmm", "cell": {"a": 4.921, "b": 14.776, "c": 3.545}, "sites": [["Ca", "2a", 0, 0, 0], ["Ca", "4i", 0, 0.3301, 0], ["Pd", "2c", 0.5, 0, 0.5], ["Pt", "4j", 0, 0.1637, 0.5]]}}, "values": {"formation_energy_eV_per_atom": -0.849, "energy_above_hull_meV_per_atom": 34, "cohesive_energy_eV_per_atom": 4.47, "band_gap_eV": 0.0, "states_at_fermi_level_per_eV_per_atom": 0.26, "unenhanced_sommerfeld_coefficient_mJ_per_K2_per_mol_of_atoms": 0.61, "density_g_per_cm3": 8.12, "volume_Å3_per_atom": 21.02, "magnetic_order": "none", "formation_energy_with_spin_orbit_eV_per_atom": -0.801, "band_gap_with_spin_orbit_eV": 0.0, "states_at_fermi_level_with_spin_orbit_per_eV_per_atom": 0.29, "dimensions_of_bonding": 3, "is_polar": false, "nearest_neighbours_Å": {"Ca–Pt": 2.97, "Ca–Pd": 3.01}, "neighbours": {"Ca1": "4 Pt at 2.97 Å, 4 Pd at 3.01 Å and 6 Ca (2 at 3.48 and 4 at 3.51 Å)", "Ca2": "6 Pt at 3.01 Å, 2 Pd at 3.05 Å and 6 Ca (2 at 3.41, 2 at 3.48 and 2 at 3.51 Å)", "Pd": "8 Ca (4 at 3.01 and 4 at 3.05 Å), 4 Pt at 3.44 Å and 2 Pd at 3.48 Å", "Pt": "8 Ca (2 at 2.97 and 6 at 3.01 Å), 2 Pd at 3.44 Å and 4 Pt (2 at 3.48 and 2 at 3.55 Å)"}, "lowest_mixture_of_other_formulas": [{"formula": "Ca5Pt4", "space_group": "Pnma", "share_of_atoms": 0.75, "formation_energy_eV_per_atom": -0.939, "structure_is_by_analogy": true}, {"formula": "CaPd2", "space_group": "Fd-3m", "share_of_atoms": 0.25, "formation_energy_eV_per_atom": -0.716, "structure_is_from": "the Materials Project"}], "energy_above_that_mixture_meV_per_atom": 34}, "notes_on_the_results": {"notes": ["The relaxed crystal is itself among the listed phases, one from Alexandria.", "No lower state came from starting with parallel or opposed spins.", "Its electrons could fill whole bands, but these overlap the next by at least 0.97 eV."]}, "run_times": {"relaxation_and_ground_state": ["The learned potential PET-MAD, first guess at the structure, which DFT may not use (6 atoms): 12 s on 4 vCPUs (Intel Xeon).", "Our DFT code, r²SCAN single point, 9 runs: from 8 s (6 atoms, 240 k-points, light settings) to 32 s (12 atoms, 144 k-points, spin-polarised, light settings) on 4 vCPUs (AMD EPYC), summing to 2.6 min.", "Our DFT code, r²SCAN single point, 2 runs (12 atoms, spin-polarised, light settings): 14 s (144 k-points) and 15 s (120 k-points) on 16 vCPUs (AMD EPYC).", "Our DFT code, r²SCAN relaxation (6 atoms, 288 k-points, 4 steps): 17 s on 4 vCPUs (AMD EPYC).", "Our DFT code, r²SCAN single point with band energies (6 atoms, 336 k-points, bands at 310 k-points): 9 s on 16 vCPUs (AMD EPYC).", "Our DFT code, r²SCAN single point with density of states (6 atoms, 140 k-points, 1,120-point k-mesh for the density of states): 21 s on 4 vCPUs (AMD EPYC).", "Our DFT code, r²SCAN+SOC single point with density of states (6 atoms, 140 k-points, 1,120-point k-mesh for the density of states): 18 s on 16 vCPUs (AMD EPYC).", "Together these used 29 vCPU-minutes."]}}